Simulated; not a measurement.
{"formula": "SrMgGe", "space_group": "Pnma", "property": "Seebeck coefficient against doping and temperature", "of": {"carriers": "holes"}, "method": {"name": "Boltzmann equation at a constant relaxation time, on HSE06's bands with spin–orbit coupling, as our own script fitted them to its levels and r²SCAN's", "program": "The DFT code and BoltzTraP2 26.3.1", "known_error": "In our tests on 16 doped crystals with gaps under 1 eV in r²SCAN, it missed 66 measured coefficients by 20 μV/K in the median, and nine in ten by under 70. Our checks add no k-points between the lines that a note describes, so a value can occasionally be off by several times what they show, above all where many bands cross near an edge, as in a supercell."}, "notes": ["The undoped values hang on the gap, and the coefficient above all on the assumption that electrons and holes have the same relaxation time. At 300 K they hold only for a perfect crystal, since a real one's defects can outnumber so few carriers.", "Each mass is that of one parabolic band with as many holes and the same conductivity or Seebeck coefficient. Those are of the holes alone, and count the undoped crystal's own among them.", "The values without an axis are for grains of all orientations side by side.", "While one sign of carrier conducts, the coefficient depends on how the relaxation time changes with energy, and not on its length. The second set of values has scattering in proportion to the density of states, which in doped crystals missed measurements by more, nearly always falling short, and sometimes had the wrong sign.", "Doping only moves the Fermi level in the static crystal's bands, which is crude at 10²¹ per cm³. Phonon drag and polarons are left out, and whether the crystal can be so doped or so heated isn't calculated.", "The remaining notes are on the crystal's structure and ground state.", "A real form can lie above another if it is made at high pressure or temperature. DFT can also misrank two forms, as r²SCAN puts rutile above anatase, and hcp Co above bcc."], "caution": "Some of these results are doubtful; see the notes after them.", "values": {"net_doping_per_cm3": [1e+18, 1e+19, 1e+20, 1e+21], "seebeck_coefficient_microvolt_per_K": {"300 K": [424, 237, 92, 35], "600 K": [52, 322, 171, 66], "900 K": [-60, 102, 223, 93]}, "seebeck_coefficient_with_scattering_by_density_of_states_microvolt_per_K": {"300 K": [345, 168, 44, 13], "600 K": [-26, 235, 97, 23], "900 K": [-47, 59, 136, 34]}, "seebeck_coefficient_by_axis_microvolt_per_K": {"a": {"300 K": [401, 213, 78, 36], "600 K": [258, 309, 152, 62], "900 K": [67, 192, 207, 83]}, "b": {"300 K": [450, 264, 105, 35], "600 K": [-149, 317, 185, 70], "900 K": [-172, -11, 229, 103]}, "c": {"300 K": [436, 246, 94, 34], "600 K": [220, 339, 176, 65], "900 K": [null, 188, 230, 90]}}, "conductivity_over_relaxation_time_1e18_per_ohm_m_s": {"300 K": [0.056, 0.55, 5.0, 40], "600 K": [0.15, 0.51, 4.7, 38], "900 K": [0.94, 1.0, 4.4, 36]}, "conductivity_over_relaxation_time_by_axis_1e18_per_ohm_m_s": {"a": {"300 K": [0.074, 0.69, 4.9, 31], "600 K": [0.12, 0.54, 4.4, 30], "900 K": [0.64, 0.8, 3.9, 28]}, "b": {"300 K": [0.042, 0.43, 5.0, 44], "600 K": [0.22, 0.49, 4.8, 43], "900 K": [1.4, 1.3, 4.8, 42]}, "c": {"300 K": [0.052, 0.52, 5.0, 43], "600 K": [0.12, 0.51, 4.8, 41], "900 K": [0.75, 0.9, 4.6, 39]}}, "undoped_seebeck_coefficient_microvolt_per_K": {"300 K": -246, "600 K": -131, "900 K": -80}, "undoped_seebeck_coefficient_with_scattering_by_density_of_states_microvolt_per_K": {"300 K": -340, "600 K": -160, "900 K": -59}, "undoped_seebeck_coefficient_by_axis_microvolt_per_K": {"a": {"300 K": 322, "600 K": 118, "900 K": 48}, "b": {"300 K": -558, "600 K": -294, "900 K": -188}, "c": {"300 K": 132, "600 K": null, "900 K": null}}, "undoped_conductivity_over_relaxation_time_1e18_per_ohm_m_s": {"300 K": 0.0017, "600 K": 0.15, "900 K": 0.94}, "undoped_conductivity_over_relaxation_time_by_axis_1e18_per_ohm_m_s": {"a": {"300 K": 0.0011, "600 K": 0.096, "900 K": 0.63}, "b": {"300 K": 0.0032, "600 K": 0.26, "900 K": 1.5}, "c": {"300 K": 0.00094, "600 K": 0.1, "900 K": 0.74}}, "undoped_carriers_of_each_sign_per_cm3": {"300 K": 1e+16, "600 K": 1.2e+18, "900 K": 9e+18}, "fermi_level_below_the_valence_band_top_eV": {"300 K": [-0.05, 0.01, 0.12, 0.39], "600 K": [-0.15, -0.06, 0.09, 0.38], "900 K": [-0.16, -0.12, 0.05, 0.36]}, "conductivity_mass_in_electron_masses": {"300 K": [0.5, 0.52, 0.57, 0.71], "600 K": [0.56, 0.57, 0.61, 0.74], "900 K": [0.62, 0.62, 0.65, 0.78]}, "seebeck_mass_in_electron_masses": {"300 K": [0.58, 0.61, 0.71, 1.2], "600 K": [0.71, 0.72, 0.8, 1.1], "900 K": [0.84, 0.84, 0.9, 1.1]}, "highest_power_factor_over_relaxation_time_1e10_W_per_m_K2_s": {"300 K": 5.6, "600 K": 18, "900 K": 33}, "doping_at_that_power_factor_per_cm3": {"300 K": 6e+20, "600 K": 6e+20, "900 K": 6e+20}, "seebeck_coefficient_at_that_power_factor_microvolt_per_K": {"300 K": 48, "600 K": 88, "900 K": 119}, "with_a_coefficient_of_at_least_100_microvolt_per_K": {"highest_power_factor_over_relaxation_time_1e10_W_per_m_K2_s": {"300 K": 4.3, "600 K": 18}, "doping_at_that_power_factor_per_cm3": {"300 K": 7e+19, "600 K": 4e+20}, "seebeck_coefficient_at_that_power_factor_microvolt_per_K": {"300 K": 111, "600 K": 100}}, "gap_of_these_bands_eV": 0.35}, "structure": {"cell": {"a": 7.842, "b": 4.605, "c": 8.567}, "sites": [["Sr", "4c", 0.0151, 0.25, 0.1834], ["Mg", "4c", 0.1413, 0.25, 0.5629], ["Ge", "4c", 0.2803, 0.25, 0.8914]], "relaxed_in": "r²SCAN", "starting_structure": "a calculated one from the Materials Project"}, "ground_state": {"method": "r²SCAN", "program": "dft", "energy_above_hull_meV_per_atom": 11, "magnetic_order": "none"}, "notes_on_the_results": {"notes": ["The bands are r²SCAN's, corrected by a fit to HSE06's own levels at 38 k-points. Near the edges the fit misses a point that is left out of it by about 5 meV, on average.", "The bands have a gap of 0.35 eV, against a gap of 0.27 eV in r²SCAN with spin–orbit coupling. HSE06 was made self-consistent on a thin k-mesh, which can widen a narrow gap by about 0.05 eV.", "Within 0.3 eV of their top, the valence bands have maxima at Γ (one valley), at Γ (one valley, 0.07 eV lower) and at Γ (one valley, 0.27 eV lower).", "The sums count the calculated bands' states within 1.2 eV of the band edges, with BoltzTraP2's limit on the Fermi function's argument (fd._FD_XMAX) set to 60. For the second set, our script finds the mean squared velocity at each energy in bins of 0.005 meV, on up to eight randomly shifted k-meshes.", "BoltzTraP2 interpolated the bands from 549 k-points that symmetry leaves distinct, and misses further points near the edges by about 2 meV. The crystal's lattice planes lie up to 8.6 Å apart, so each k-point near a band edge was put on a line of 16 across the zone, at right angles to those planes. As a check, the sums were repeated with lines of half as many, and with a Fourier series that is smoother from one line to the next, each time with other random shifts. That changes the given tables of Seebeck coefficients and conductivities by 3% or less, with a coefficient's size taken as at least 86 μV/K and at most 500. Any that it changes by over 5%, or doesn't give, is null, as is an axis's coefficient wherever its conductivity is. So is any mass or power factor that rests on one, or itself changes by over 10%, or whose best doping isn't settled.", "The undoped crystal's own electrons and holes change the coefficient by 10 μV/K or more up to 10¹⁹ per cm³ at 600 K and up to 10¹⁹ at 900 K, and the second set's often at heavier doping and lower temperature too. Those values, of which some even have their sign reversed, hang on the gap, and on giving electrons and holes the same relaxation time.", "The highest power factor is sought among the dopings of 10¹⁷ to 10²¹ per cm³ that give the coefficient the carriers' own sign, and leave the Fermi level within 0.5 eV of the gap. At 300 and 600 K its coefficient is under 100 μV/K in size, so the carriers' own conduction of heat would leave a poor thermoelectric.", "The remaining notes are on the crystal's structure and ground state.", "The crystal lies 11 meV per atom above another structure of this formula, one built by analogy with a form of BaMgGe, in space group P4/nmm.", "In r²SCAN, a gap as narrow as this crystal's is often half the real one, or less."]}, "run_times": {"this_property": ["r²SCAN+SOC single point with band energies, 11 runs (12 atoms, 60 k-points): from 13 s (bands at 8 k-points) to 45 s (bands at 86 k-points) on 16 vCPUs, summing to 5.4 min.", "Gaussian-process model of a hybrid's correction to the bands, 3 runs: 1 to 2 s each on 4 vCPUs (AMD EPYC), summing to 4 s.", "HSE06+SOC single point with band energies, 3 runs (12 atoms, 18 k-points, light settings): from 2.5 min (bands at 9 k-points) to 2.8 min (bands at 12 k-points) on 16 vCPUs (AMD EPYC), summing to 8.0 min.", "BoltzTraP2, band interpolation and Boltzmann transport, 3 runs (12 atoms, 9 bands): from 19 s (549 irreducible k-points) to 36 s (425 irreducible k-points) on 4 vCPUs (AMD EPYC), summing to 88 s.", "BoltzTraP2, band interpolation and search for valleys (12 atoms, 9 bands, 219 irreducible k-points): 13 s on 4 vCPUs (AMD EPYC).", "Together these used 3.7 vCPU-hours."]}}